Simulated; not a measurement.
{"pair": "Be–Rb", "atomic_numbers": [4, 37], "series": ["Short-range repulsion between Be and another atom", "Short-range repulsion between Rb and another atom"], "about": "The energy of two neutral atoms as they're pushed together, over that of the separate atoms in the same method. It sets how an ion scatters and slows in plasma etching, sputtering and implantation. Each value is that of the lowest electronic state found with the nuclei at rest. A real collision can be too fast to stay in that state, and can eject electrons, and in a solid the neighbours change the last few eV.", "method": "All-electron calculations in PySCF, spin-unrestricted, with scalar relativity (spin-free X2C), Gaussian nuclei, density fitting and no spin–orbit coupling. The basis is Dyall's uncontracted all-electron triple-zeta one, to which we added even-tempered diffuse functions, and d and f functions in its gaps. It has no counterpoise correction. Of the functionals, r²SCAN is the main one, and only ωB97M-V has a term for dispersion.", "search": "At each distance r²SCAN searched the spins and the numbers of filled σ, π, δ and φ orbitals, in the like double-zeta basis, with real orbitals and the symmetry C2v. It moved one electron at a time, tried the neighbouring distances' configurations and orbitals, and tried opposite spins on the two atoms. The other methods ranked up to twelve of its configurations within 2 eV of its lowest, in that basis. Its own lowest few and each of theirs were then run in the triple-zeta basis, where each method gives its lowest. They all start from r²SCAN's orbitals, so they can miss a state that it puts higher or lacks, as where Hartree–Fock would part the two spins further, or slide into another of the same symmetry. No solution's stability was tested, so one may be a saddle point, and too high. For each free atom, up to eight within 2 eV were run in every method. A d-block atom was also run from every high-spin filling of its s and d orbitals, and of their hybrids. Under about 100 eV, Hartree–Fock then made a like search of its own for the pair, and gives the lower of its two results. MP2 and CCSD(T) weren't run on that search's states.", "correlated_methods": "CCSD(T) is unrestricted MP2 in the triple-zeta basis, plus the difference between CCSD(T) and MP2 in the double-zeta one, without its highest empty orbitals. For the pair it's the lowest over the configurations that are lowest in r²SCAN, ωB97M-V or MP2. A run with an amplitude over 0.6 has broken down, and isn't counted, for the pair or for an atom. CCSD(T) also needs the same Hartree–Fock determinant in both bases. So under 100 eV it isn't given where a jump in the difference between their MP2 correlation energies suggests otherwise, as at about 0.2% of points. MP2 and CCSD(T) correlate the outer 31 of the 41 electrons, and are given only at distances where a gap still lies between those and the rest. In MP2 tests of four heavy pairs that freeze shallow shells, that raised the repulsion by up to 4% at 20 to 110 eV, and by up to 16% at a few eV.", "formulas": "ZBL, Kr–C and Molière aren't calculations of this pair. They're the general screened Coulomb formulas that simulators of sputtering and implantation use, with the last two on Firsov's screening length, as in SDTrimSP's manual (Mutzke et al., report IPP 2019-02).", "numerical_checks": "A sample of 89 pairs was searched again, about twice as widely. Atoms with open d shells are the hardest to search, and there is one such atom in 39 of those pairs, and two in 14. Of the sample's 1845 distances, the second search was over 0.05 eV lower at 5 (at worst by 0.08 eV, for Mg–La at 2.2 Å, or 4% of its energy of 2.11 eV), and the first at 4 (at worst by 0.12 eV, for Br–Zr at 2 Å, or 7.1% of its energy of -1.67 eV). At 24 test geometries of 12 pairs, a much finer grid, exact integrals on the same density, and dropping fewer nearly dependent functions each moved r²SCAN's repulsion by at most 0.004 eV, and at most 0.7%.", "lab_check": "This sort of pair hasn't been checked against measurements, which we have only for pairs of noble gases. Pairs of noble gases missed our check against 26 curves of 14 pairs, which were fitted to the scattering of fast beams between 1954 and 1974, and mostly come from one review (Leonas, Sov. Phys. Usp. 15, 266 (1973)). At the middles of those curves, from 0.4 to 78 eV, r²SCAN's closest approach is off by a mean 5.4% (the mark was 5%, the signed mean is +3.7% and the worst 13%), CCSD(T)'s by 5.4% and the ZBL formula's by 9.7%. In its changes between pairs, of a mean 0.61 Å, r²SCAN is off by 21% (the mark was a third), with the right sign in 219 of the 222 over 0.1 Å.", "free_atoms_in_r²SCAN": {"Be": {"spin": 0, "highest_filled_level_eV": -5.75}, "Rb": {"spin": 1, "highest_filled_level_eV": -2.49}}, "energies_eV": [{"distance_Å": 0.1, "r²SCAN": 10254.6, "LDA": 10249.4, "PBE0": 10253.6, "ωB97M-V": 10255.5, "Hartree–Fock": 10258.7, "MP2": 10255.4, "CCSD(T)": 10255.7, "ZBL": 10377.9, "Kr–C": 10418.9, "Molière": 9953.6}, {"distance_Å": 0.125, "r²SCAN": 7095.8, "LDA": 7090.8, "PBE0": 7094.9, "ωB97M-V": 7096.6, "Hartree–Fock": 7099.5, "MP2": 7096.4, "CCSD(T)": 7096.6, "ZBL": 7204.3, "Kr–C": 7217.6, "Molière": 6908.1}, {"distance_Å": 0.15, "r²SCAN": 5128.5, "LDA": 5124.1, "PBE0": 5127.7, "ωB97M-V": 5129.2, "Hartree–Fock": 5131.6, "MP2": 5128.7, "CCSD(T)": 5128.9, "ZBL": 5249.7, "Kr–C": 5258.8, "Molière": 5040.9}, {"distance_Å": 0.2, "r²SCAN": 2951.6, "LDA": 2947.7, "PBE0": 2951.1, "ωB97M-V": 2952.3, "Hartree–Fock": 2954.5, "MP2": 2951.6, "CCSD(T)": 2951.7, "ZBL": 3061.4, "Kr–C": 3083.0, "Molière": 2971.2}, {"distance_Å": 0.25, "r²SCAN": 1887.3, "LDA": 1883.0, "PBE0": 1886.9, "ωB97M-V": 1888.2, "Hartree–Fock": 1891.0, "MP2": 1887.6, "CCSD(T)": 1887.9, "ZBL": 1936.5, "Kr–C": 1969.8, "Molière": 1921.4}, {"distance_Å": 0.3, "r²SCAN": 1302.6, "LDA": 1298.0, "PBE0": 1302.6, "ωB97M-V": 1304.0, "Hartree–Fock": 1308.0, "MP2": 1303.9, "CCSD(T)": 1304.3, "ZBL": 1293.2, "Kr–C": 1330.7, "Molière": 1323.9}, {"distance_Å": 0.35, "r²SCAN": 932.9, "LDA": 928.6, "PBE0": 933.2, "ωB97M-V": 934.4, "Hartree–Fock": 939.1, "MP2": 934.7, "CCSD(T)": 935.3, "ZBL": 898.6, "Kr–C": 934.8, "Molière": 954.7}, {"distance_Å": 0.4, "r²SCAN": 674.8, "LDA": 671.4, "PBE0": 675.1, "ωB97M-V": 676.1, "Hartree–Fock": 679.7, "MP2": 676.2, "CCSD(T)": 676.7, "ZBL": 644.1, "Kr–C": 676.2, "Molière": 712.0}, {"distance_Å": 0.45, "r²SCAN": 494.5, "LDA": 491.7, "PBE0": 494.8, "ωB97M-V": 495.6, "Hartree–Fock": 498.5, "MP2": 495.5, "CCSD(T)": 495.9, "ZBL": 473.4, "Kr–C": 500.5, "Molière": 544.4}, {"distance_Å": 0.5, "r²SCAN": 369.3, "LDA": 366.9, "PBE0": 369.6, "ωB97M-V": 370.3, "Hartree–Fock": 372.8, "MP2": 370.2, "CCSD(T)": 370.6, "ZBL": 355.2, "Kr–C": 377.5, "Molière": 424.3}, {"distance_Å": 0.6, "r²SCAN": 219.3, "LDA": 217.4, "PBE0": 219.6, "ωB97M-V": 220.3, "Hartree–Fock": 222.4, "MP2": 220.2, "CCSD(T)": 220.5, "ZBL": 210.2, "Kr–C": 224.8, "Molière": 268.6}, {"distance_Å": 0.7, "r²SCAN": 140.5, "LDA": 138.9, "PBE0": 140.8, "ωB97M-V": 141.5, "Hartree–Fock": 143.2, "MP2": 141.4, "CCSD(T)": 141.8, "ZBL": 130.9, "Kr–C": 140.4, "Molière": 176.4}, {"distance_Å": 0.8, "r²SCAN": 94.38, "LDA": 92.56, "PBE0": 94.55, "ωB97M-V": 94.87, "Hartree–Fock": 96.94, "MP2": 94.95, "CCSD(T)": 95.18, "ZBL": 84.68, "Kr–C": 91.01, "Molière": 118.8}, {"distance_Å": 0.9, "r²SCAN": 64.35, "LDA": 62.55, "PBE0": 64.32, "ωB97M-V": 64.61, "Hartree–Fock": 66.77, "MP2": 64.74, "CCSD(T)": 65.0, "ZBL": 56.42, "Kr–C": 60.76, "Molière": 81.48}, {"distance_Å": 1.0, "r²SCAN": 43.95, "LDA": 42.37, "PBE0": 43.91, "ωB97M-V": 44.18, "Hartree–Fock": 46.07, "MP2": 44.32, "CCSD(T)": 44.57, "ZBL": 38.48, "Kr–C": 41.53, "Molière": 56.62}, {"distance_Å": 1.1, "r²SCAN": 30.06, "LDA": 28.82, "PBE0": 30.13, "ωB97M-V": 30.38, "Hartree–Fock": 31.85, "MP2": 30.53, "CCSD(T)": 30.73, "ZBL": 26.76, "Kr–C": 28.93, "Molière": 39.75}, {"distance_Å": 1.2, "r²SCAN": 20.7, "LDA": 19.82, "PBE0": 20.92, "ωB97M-V": 21.18, "Hartree–Fock": 22.23, "MP2": 21.34, "CCSD(T)": 21.47, "ZBL": 18.92, "Kr–C": 20.45, "Molière": 28.15}, {"distance_Å": 1.3, "r²SCAN": 14.48, "LDA": 13.9, "PBE0": 14.72, "ωB97M-V": 15.09, "Hartree–Fock": 15.77, "MP2": 15.23, "CCSD(T)": 15.33, "ZBL": 13.57, "Kr–C": 14.64, "Molière": 20.08}, {"distance_Å": 1.4, "r²SCAN": 10.36, "LDA": 10.01, "PBE0": 10.62, "ωB97M-V": 11.08, "Hartree–Fock": 11.47, "MP2": 11.1, "CCSD(T)": 11.25, "ZBL": 9.865, "Kr–C": 10.58, "Molière": 14.4}, {"distance_Å": 1.5, "r²SCAN": 7.639, "LDA": 7.425, "PBE0": 7.918, "ωB97M-V": 8.395, "Hartree–Fock": 8.589, "MP2": 8.369, "CCSD(T)": 8.527, "ZBL": 7.255, "Kr–C": 7.711, "Molière": 10.39}, {"distance_Å": 1.6, "r²SCAN": 5.826, "LDA": 5.667, "PBE0": 6.124, "ωB97M-V": 6.561, "Hartree–Fock": 6.646, "MP2": 6.548, "CCSD(T)": 6.654, "ZBL": 5.396, "Kr–C": 5.656, "Molière": 7.525}, {"distance_Å": 1.8, "r²SCAN": 3.758, "LDA": 3.471, "PBE0": 3.936, "ωB97M-V": 4.246, "Hartree–Fock": 4.363, "MP2": 4.308, "CCSD(T)": 4.29, "ZBL": 3.075, "Kr–C": 3.092, "Molière": 3.993}, {"distance_Å": 2.0, "r²SCAN": 2.394, "LDA": 2.128, "PBE0": 2.482, "ωB97M-V": 2.785, "Hartree–Fock": 3.143, "MP2": 2.863, "CCSD(T)": 2.847, "ZBL": 1.817, "Kr–C": 1.718, "Molière": 2.146}, {"distance_Å": 2.2, "r²SCAN": 1.425, "LDA": 1.239, "PBE0": 1.503, "ωB97M-V": 1.782, "Hartree–Fock": 2.302, "MP2": 1.876, "CCSD(T)": 1.853, "ZBL": 1.107, "Kr–C": 0.966, "Molière": 1.165}, {"distance_Å": 2.4, "r²SCAN": 0.783, "LDA": 0.676, "PBE0": 0.864, "ωB97M-V": 1.123, "Hartree–Fock": 1.539, "MP2": 1.216, "CCSD(T)": 1.195, "ZBL": 0.693, "Kr–C": 0.548, "Molière": 0.637}, {"distance_Å": 2.6, "r²SCAN": 0.394, "LDA": 0.235, "PBE0": 0.486, "ωB97M-V": 0.716, "Hartree–Fock": 1.054, "MP2": 0.822, "CCSD(T)": 0.763, "ZBL": 0.443, "Kr–C": 0.314, "Molière": 0.351}, {"distance_Å": 2.8, "r²SCAN": 0.082, "LDA": -0.11, "PBE0": 0.12, "ωB97M-V": 0.338, "Hartree–Fock": 0.678, "MP2": 0.465, "CCSD(T)": 0.379, "ZBL": 0.288, "Kr–C": 0.181, "Molière": 0.195}, {"distance_Å": 3.0, "r²SCAN": -0.159, "LDA": -0.301, "PBE0": -0.109, "ωB97M-V": 0.115, "Hartree–Fock": 0.378, "MP2": 0.237, "CCSD(T)": 0.151, "ZBL": 0.191, "Kr–C": 0.104, "Molière": 0.109}], "closest_approach": {"about": "The turning point of a head-on collision with that energy in the centre-of-mass frame, by interpolating each method's energies.", "values": [{"energy_eV": 1, "distance_Å": {"r²SCAN": 2.321, "LDA": 2.277, "PBE0": 2.348, "ωB97M-V": 2.454, "Hartree–Fock": 2.626, "MP2": 2.503, "CCSD(T)": 2.484, "ZBL": 2.243, "Kr–C": 2.188, "Molière": 2.25}, "formulas'_errors_in_%_of_r²SCAN's_distance": {"ZBL": -3.4, "Kr–C": -5.7, "Molière": -3.1}, "of_the_methods_but_Hartree–Fock": {"spread_in_%_of_r²SCAN's_distance": 9.8, "against_ZBL": "all stop the atoms farther apart"}}, {"energy_eV": 3, "distance_Å": {"r²SCAN": 1.902, "LDA": 1.86, "PBE0": 1.919, "ωB97M-V": 1.965, "Hartree–Fock": 2.03, "MP2": 1.977, "CCSD(T)": 1.975, "ZBL": 1.809, "Kr–C": 1.81, "Molière": 1.892}, "formulas'_errors_in_%_of_r²SCAN's_distance": {"ZBL": -4.9, "Kr–C": -4.8, "Molière": -0.5}, "of_the_methods_but_Hartree–Fock": {"spread_in_%_of_r²SCAN's_distance": 6.2, "against_ZBL": "all stop the atoms farther apart"}}, {"energy_eV": 10, "distance_Å": {"r²SCAN": 1.411, "LDA": 1.4, "PBE0": 1.42, "ωB97M-V": 1.436, "Hartree–Fock": 1.446, "MP2": 1.436, "CCSD(T)": 1.441, "ZBL": 1.396, "Kr–C": 1.418, "Molière": 1.512}, "formulas'_errors_in_%_of_r²SCAN's_distance": {"ZBL": -1.1, "Kr–C": 0.5, "Molière": 7.1}, "of_the_methods_but_Hartree–Fock": {"spread_in_%_of_r²SCAN's_distance": 2.9, "against_ZBL": "all stop the atoms farther apart"}}, {"energy_eV": 30, "distance_Å": {"r²SCAN": 1.101, "LDA": 1.089, "PBE0": 1.101, "ωB97M-V": 1.103, "Hartree–Fock": 1.116, "MP2": 1.105, "CCSD(T)": 1.107, "ZBL": 1.068, "Kr–C": 1.09, "Molière": 1.181}, "formulas'_errors_in_%_of_r²SCAN's_distance": {"ZBL": -3.0, "Kr–C": -1.0, "Molière": 7.3}, "of_the_methods_but_Hartree–Fock": {"spread_in_%_of_r²SCAN's_distance": 1.6, "against_ZBL": "all stop the atoms farther apart"}}, {"energy_eV": 100, "distance_Å": {"r²SCAN": 0.785, "LDA": 0.781, "PBE0": 0.786, "ωB97M-V": 0.787, "Hartree–Fock": 0.792, "MP2": 0.787, "CCSD(T)": 0.787, "ZBL": 0.761, "Kr–C": 0.778, "Molière": 0.845}, "formulas'_errors_in_%_of_r²SCAN's_distance": {"ZBL": -3.1, "Kr–C": -1.0, "Molière": 7.7}, "of_the_methods_but_Hartree–Fock": {"spread_in_%_of_r²SCAN's_distance": 0.9, "against_ZBL": "all stop the atoms farther apart"}}, {"energy_eV": 300, "distance_Å": {"r²SCAN": 0.538, "LDA": 0.537, "PBE0": 0.538, "ωB97M-V": 0.539, "Hartree–Fock": 0.54, "MP2": 0.539, "CCSD(T)": 0.539, "ZBL": 0.531, "Kr–C": 0.543, "Molière": 0.575}, "formulas'_errors_in_%_of_r²SCAN's_distance": {"ZBL": -1.3, "Kr–C": 0.9, "Molière": 6.9}, "of_the_methods_but_Hartree–Fock": {"spread_in_%_of_r²SCAN's_distance": 0.4, "against_ZBL": "all stop the atoms farther apart"}}, {"energy_eV": 1000, "distance_Å": {"r²SCAN": 0.3394, "LDA": 0.3387, "PBE0": 0.3394, "ωB97M-V": 0.3396, "Hartree–Fock": 0.3404, "MP2": 0.3397, "CCSD(T)": 0.3398, "ZBL": 0.3348, "Kr–C": 0.3401, "Molière": 0.3425}, "formulas'_errors_in_%_of_r²SCAN's_distance": {"ZBL": -1.3, "Kr–C": 0.2, "Molière": 0.9}, "of_the_methods_but_Hartree–Fock": {"spread_in_%_of_r²SCAN's_distance": 0.3, "against_ZBL": "all stop the atoms farther apart"}}, {"energy_eV": 3000, "distance_Å": {"r²SCAN": 0.1983, "LDA": 0.1982, "PBE0": 0.1983, "ωB97M-V": 0.1984, "Hartree–Fock": 0.1984, "MP2": 0.1983, "CCSD(T)": 0.1984, "ZBL": 0.2021, "Kr–C": 0.2028, "Molière": 0.199}, "formulas'_errors_in_%_of_r²SCAN's_distance": {"ZBL": 1.9, "Kr–C": 2.3, "Molière": 0.3}, "of_the_methods_but_Hartree–Fock": {"spread_in_%_of_r²SCAN's_distance": 0.1, "against_ZBL": "all stop the atoms closer together"}}]}, "momentum_transfer_cross_section": {"about": "The classical scattering integral of 1 − cos θ over the impact area, at that energy in the centre-of-mass frame, by our own quadrature. A calculated curve counts only where it's positive, so the pair's attraction is left out. The nuclear stopping is the energy that the moving atom loses to one at rest, integrated over the impact area, and so is that area times half its loss in a head-on collision. It's for the elements' mean masses, and leaves out electronic stopping.", "values": [{"energy_eV": 100, "area_Å²": {"r²SCAN": 2.44, "LDA": 2.4, "PBE0": 2.44, "ωB97M-V": 2.44, "Hartree–Fock": 2.49, "MP2": 2.44, "CCSD(T)": 2.45, "ZBL": 2.27, "Kr–C": 2.37, "Molière": 2.82}, "formulas'_errors_in_%_of_r²SCAN's_area": {"ZBL": -6.8, "Kr–C": -2.6, "Molière": 15.5}, "nuclear_stopping": {"Be on Rb": {"energy_in_the_laboratory_eV": 111, "eV_Å²": {"r²SCAN": 46.5, "ZBL": 43.3}}, "Rb on Be": {"energy_in_the_laboratory_eV": 1048, "eV_Å²": {"r²SCAN": 441.0, "ZBL": 411.0}}}}, {"energy_eV": 300, "area_Å²": {"r²SCAN": 1.2, "LDA": 1.2, "PBE0": 1.2, "ωB97M-V": 1.21, "Hartree–Fock": 1.22, "MP2": 1.21, "CCSD(T)": 1.21, "ZBL": 1.16, "Kr–C": 1.21, "Molière": 1.4}, "formulas'_errors_in_%_of_r²SCAN's_area": {"ZBL": -3.9, "Kr–C": 0.5, "Molière": 16.4}, "nuclear_stopping": {"Be on Rb": {"energy_in_the_laboratory_eV": 332, "eV_Å²": {"r²SCAN": 68.9, "ZBL": 66.2}}, "Rb on Be": {"energy_in_the_laboratory_eV": 3145, "eV_Å²": {"r²SCAN": 654.0, "ZBL": 628.0}}}}, {"energy_eV": 1000, "area_Å²": {"r²SCAN": 0.506, "LDA": 0.504, "PBE0": 0.507, "ωB97M-V": 0.507, "Hartree–Fock": 0.509, "MP2": 0.507, "CCSD(T)": 0.507, "ZBL": 0.49, "Kr–C": 0.51, "Molière": 0.543}, "formulas'_errors_in_%_of_r²SCAN's_area": {"ZBL": -3.2, "Kr–C": 0.7, "Molière": 7.2}, "nuclear_stopping": {"Be on Rb": {"energy_in_the_laboratory_eV": 1105, "eV_Å²": {"r²SCAN": 96.6, "ZBL": 93.5}}, "Rb on Be": {"energy_in_the_laboratory_eV": 10484, "eV_Å²": {"r²SCAN": 916.0, "ZBL": 887.0}}}}, {"energy_eV": 3000, "area_Å²": {"r²SCAN": 0.193, "LDA": 0.192, "PBE0": 0.193, "ωB97M-V": 0.193, "Hartree–Fock": 0.193, "MP2": 0.193, "CCSD(T)": 0.193, "ZBL": 0.195, "Kr–C": 0.199, "Molière": 0.197}, "formulas'_errors_in_%_of_r²SCAN's_area": {"ZBL": 1.0, "Kr–C": 3.1, "Molière": 2.1}, "nuclear_stopping": {"Be on Rb": {"energy_in_the_laboratory_eV": 3316, "eV_Å²": {"r²SCAN": 110.0, "ZBL": 112.0}}, "Rb on Be": {"energy_in_the_laboratory_eV": 31451, "eV_Å²": {"r²SCAN": 1050.0, "ZBL": 1060.0}}}}]}, "electronic_states": {"about": "In r²SCAN. The screening is the energy as a share of the bare nuclei's repulsion. The spin is the excess of electrons with one spin over those with the other, or 2S. Where S² is well over S(S + 1), the determinant mixes several spin states, and its spin needn't be the true ground state's. Other methods' spins are given where their lowest configuration's differs. A dipole is positive if the second atom's end is. The next configuration's energy is over the lowest's, and is given only where one that was run lies within 1 eV. It has to differ in its numbers of σ, π, δ or φ electrons, or of doubly filled orbitals.", "values": [{"distance_Å": 0.1, "screening": 0.481, "electrons": "19 σ, 18 π, 4 δ", "spin": 3, "S²": 3.75, "highest_filled_level_eV": -3.65, "dipole_D": 0.37, "next_configuration_eV": 0.77, "starts_tried": 16}, {"distance_Å": 0.125, "screening": 0.416, "electrons": "19 σ, 18 π, 4 δ", "spin": 3, "S²": 3.75, "highest_filled_level_eV": -3.56, "dipole_D": 0.17, "starts_tried": 15}, {"distance_Å": 0.15, "screening": 0.361, "electrons": "19 σ, 18 π, 4 δ", "spin": 3, "S²": 3.76, "highest_filled_level_eV": -3.51, "dipole_D": 0.04, "starts_tried": 15}, {"distance_Å": 0.2, "screening": 0.277, "electrons": "19 σ, 18 π, 4 δ", "spin": 3, "S²": 3.76, "highest_filled_level_eV": -3.52, "dipole_D": -0.04, "next_configuration_eV": 0.82, "starts_tried": 16}, {"distance_Å": 0.25, "screening": 0.221, "electrons": "19 σ, 18 π, 4 δ", "spin": 3, "S²": 3.76, "highest_filled_level_eV": -3.58, "dipole_D": 0.06, "next_configuration_eV": 0.73, "starts_tried": 16}, {"distance_Å": 0.3, "screening": 0.183, "electrons": "19 σ, 18 π, 4 δ", "spin": 3, "S²": 3.76, "highest_filled_level_eV": -3.52, "dipole_D": -0.04, "next_configuration_eV": 0.96, "starts_tried": 16}, {"distance_Å": 0.35, "screening": 0.153, "electrons": "19 σ, 18 π, 4 δ", "spin": 3, "S²": 3.76, "highest_filled_level_eV": -3.3, "dipole_D": -0.67, "starts_tried": 15}, {"distance_Å": 0.4, "screening": 0.127, "electrons": "19 σ, 18 π, 4 δ", "spin": 3, "S²": 3.76, "highest_filled_level_eV": -3.25, "dipole_D": -0.93, "starts_tried": 15}, {"distance_Å": 0.45, "screening": 0.104, "electrons": "19 σ, 18 π, 4 δ", "spin": 3, "S²": 3.76, "highest_filled_level_eV": -3.26, "dipole_D": -0.82, "starts_tried": 15}, {"distance_Å": 0.5, "screening": 0.0866, "electrons": "19 σ, 18 π, 4 δ", "spin": 3, "S²": 3.76, "highest_filled_level_eV": -3.31, "dipole_D": -0.6, "starts_tried": 15}, {"distance_Å": 0.6, "screening": 0.0617, "electrons": "19 σ, 18 π, 4 δ", "spin": 3, "S²": 3.76, "highest_filled_level_eV": -3.35, "dipole_D": -0.08, "starts_tried": 15}, {"distance_Å": 0.7, "screening": 0.0461, "electrons": "19 σ, 18 π, 4 δ", "spin": 3, "S²": 3.76, "highest_filled_level_eV": -3.1, "dipole_D": 0.32, "next_configuration_eV": 0.7, "starts_tried": 12}, {"distance_Å": 0.8, "screening": 0.0354, "electrons": "19 σ, 18 π, 4 δ", "spin": 3, "S²": 3.76, "highest_filled_level_eV": -2.86, "dipole_D": 0.82, "spin_in_other_methods": {"LDA": 1, "PBE0": 1, "ωB97M-V": 1, "MP2": 1, "CCSD(T)": 1}, "next_configuration_eV": 0.16, "starts_tried": 14}, {"distance_Å": 0.9, "screening": 0.0272, "electrons": "20 σ, 17 π, 4 δ", "spin": 1, "S²": 0.76, "highest_filled_level_eV": -3.64, "dipole_D": 4.64, "spin_in_other_methods": {"Hartree–Fock": 3}, "next_configuration_eV": 0.06, "starts_tried": 15}, {"distance_Å": 1.0, "screening": 0.0206, "electrons": "20 σ, 17 π, 4 δ", "spin": 1, "S²": 0.77, "highest_filled_level_eV": -3.53, "dipole_D": 5.19, "spin_in_other_methods": {"Hartree–Fock": 3}, "next_configuration_eV": 0.04, "starts_tried": 15}, {"distance_Å": 1.1, "screening": 0.0155, "electrons": "19 σ, 18 π, 4 δ", "spin": 3, "S²": 3.75, "highest_filled_level_eV": -2.77, "dipole_D": 3.58, "spin_in_other_methods": {"LDA": 1, "PBE0": 1, "ωB97M-V": 1, "MP2": 1, "CCSD(T)": 1}, "next_configuration_eV": 0.09, "starts_tried": 17}, {"distance_Å": 1.2, "screening": 0.0117, "electrons": "19 σ, 18 π, 4 δ", "spin": 3, "S²": 3.75, "highest_filled_level_eV": -2.81, "dipole_D": 4.36, "spin_in_other_methods": {"LDA": 1, "ωB97M-V": 1, "MP2": 1, "CCSD(T)": 1}, "next_configuration_eV": 0.23, "starts_tried": 17}, {"distance_Å": 1.3, "screening": 0.00883, "electrons": "19 σ, 18 π, 4 δ", "spin": 3, "S²": 3.75, "highest_filled_level_eV": -2.85, "dipole_D": 5.02, "spin_in_other_methods": {"LDA": 1, "ωB97M-V": 1, "CCSD(T)": 1}, "next_configuration_eV": 0.34, "starts_tried": 17}, {"distance_Å": 1.4, "screening": 0.00681, "electrons": "19 σ, 18 π, 4 δ", "spin": 3, "S²": 3.75, "highest_filled_level_eV": -2.87, "dipole_D": 5.55, "spin_in_other_methods": {"LDA": 1, "ωB97M-V": 1, "CCSD(T)": 1}, "next_configuration_eV": 0.4, "starts_tried": 14}, {"distance_Å": 1.5, "screening": 0.00538, "electrons": "19 σ, 18 π, 4 δ", "spin": 3, "S²": 3.75, "highest_filled_level_eV": -2.87, "dipole_D": 5.96, "spin_in_other_methods": {"LDA": 1, "ωB97M-V": 1, "CCSD(T)": 1}, "next_configuration_eV": 0.41, "starts_tried": 14}, {"distance_Å": 1.6, "screening": 0.00437, "electrons": "19 σ, 18 π, 4 δ", "spin": 3, "S²": 3.75, "highest_filled_level_eV": -2.85, "dipole_D": 6.28, "spin_in_other_methods": {"LDA": 1, "ωB97M-V": 1, "CCSD(T)": 1}, "next_configuration_eV": 0.36, "starts_tried": 18}, {"distance_Å": 1.8, "screening": 0.00317, "electrons": "19 σ, 18 π, 4 δ", "spin": 3, "S²": 3.75, "highest_filled_level_eV": -2.76, "dipole_D": 6.66, "spin_in_other_methods": {"LDA": 1, "PBE0": 1, "ωB97M-V": 1, "MP2": 1, "CCSD(T)": 1}, "next_configuration_eV": 0.08, "starts_tried": 17}, {"distance_Å": 2.0, "screening": 0.00225, "electrons": "20 σ, 17 π, 4 δ", "spin": 1, "S²": 0.78, "highest_filled_level_eV": -2.62, "dipole_D": 7.2, "spin_in_other_methods": {"Hartree–Fock": 3}, "next_configuration_eV": 0.33, "starts_tried": 17}, {"distance_Å": 2.2, "screening": 0.00147, "electrons": "20 σ, 17 π, 4 δ", "spin": 1, "S²": 0.78, "highest_filled_level_eV": -2.32, "dipole_D": 7.31, "next_configuration_eV": 0.66, "starts_tried": 14}, {"distance_Å": 2.4, "screening": 0.000882, "electrons": "20 σ, 17 π, 4 δ", "spin": 1, "S²": 0.77, "highest_filled_level_eV": -2.12, "dipole_D": 7.54, "next_configuration_eV": 0.35, "starts_tried": 15}, {"distance_Å": 2.6, "screening": 0.000481, "electrons": "20 σ, 17 π, 4 δ", "spin": 1, "S²": 0.76, "highest_filled_level_eV": -1.97, "dipole_D": 7.94, "next_configuration_eV": 0.1, "starts_tried": 15}, {"distance_Å": 2.8, "screening": 0.000107, "electrons": "21 σ, 16 π, 4 δ", "spin": 1, "S²": 0.77, "highest_filled_level_eV": -2.45, "dipole_D": 3.12, "next_configuration_eV": 0.11, "starts_tried": 15}, {"distance_Å": 3.0, "screening": -0.000224, "electrons": "21 σ, 16 π, 4 δ", "spin": 1, "S²": 0.77, "highest_filled_level_eV": -2.48, "dipole_D": 3.52, "next_configuration_eV": 0.29, "starts_tried": 15}]}, "convergence_with_the_basis": [{"distance_Å": 0.2, "r²SCAN_eV": {"double_zeta": 2963.3, "triple_zeta": 2951.6, "quadruple_zeta": 2950.7}, "triple_over_quadruple_in_%": 0.0}, {"distance_Å": 0.5, "r²SCAN_eV": {"double_zeta": 370.7, "triple_zeta": 369.3, "quadruple_zeta": 369.2}, "triple_over_quadruple_in_%": 0.0}, {"distance_Å": 1.1, "r²SCAN_eV": {"double_zeta": 30.35, "triple_zeta": 30.06, "quadruple_zeta": 30.01}, "triple_over_quadruple_in_%": 0.2}, {"distance_Å": 2.0, "r²SCAN_eV": {"double_zeta": 2.424, "triple_zeta": 2.394, "quadruple_zeta": 2.382}, "triple_over_quadruple_in_%": 0.5}], "against_VASP": {"about": "How close VASP's PAW files can come. These are other runs than those above: r²SCAN without spin and with Fermi smearing of 0.3 eV, for the pair and its atoms, so that both codes treat spin and occupations alike. The values are free energies. VASP had its PBE-made files, a cubic box of 11 Å and the stated cutoff. Its error is against PySCF with all electrons, and includes those of its frozen cores, its overlapping spheres, its cutoff and its box, and that of PySCF's basis. The box's reached 3.5% in tests with Cs, at 3 eV. VASP's error is given as a percentage only where the all-electron repulsion is over 3 eV. A null is a run that didn't converge or finish, as VASP's may not where its spheres overlap far.", "values": [{"distance_Å": 0.6, "all_electrons_eV": 220.2, "VASP_eV": {"Be and Rb_pv at 400 eV": 120.2, "Be_sv and Rb_sv at 400 eV": null, "Be_sv_GW and Rb_sv_GW at 900 eV": null}, "error_in_%": {"Be and Rb_pv at 400 eV": -45.4}}, {"distance_Å": 0.7, "all_electrons_eV": 141.1, "VASP_eV": {"Be and Rb_pv at 400 eV": 83.12, "Be_sv and Rb_sv at 400 eV": 161.1, "Be_sv_GW and Rb_sv_GW at 900 eV": 155.5}, "error_in_%": {"Be and Rb_pv at 400 eV": -41.1, "Be_sv and Rb_sv at 400 eV": 14.2, "Be_sv_GW and Rb_sv_GW at 900 eV": 10.2}}, {"distance_Å": 0.8, "all_electrons_eV": 94.57, "VASP_eV": {"Be and Rb_pv at 400 eV": 58.33, "Be_sv and Rb_sv at 400 eV": 114.0, "Be_sv_GW and Rb_sv_GW at 900 eV": 105.3}, "error_in_%": {"Be and Rb_pv at 400 eV": -38.3, "Be_sv and Rb_sv at 400 eV": 20.5, "Be_sv_GW and Rb_sv_GW at 900 eV": 11.3}}, {"distance_Å": 0.9, "all_electrons_eV": 64.4, "VASP_eV": {"Be and Rb_pv at 400 eV": 41.49, "Be_sv and Rb_sv at 400 eV": 78.92, "Be_sv_GW and Rb_sv_GW at 900 eV": 68.67}, "error_in_%": {"Be and Rb_pv at 400 eV": -35.6, "Be_sv and Rb_sv at 400 eV": 22.6, "Be_sv_GW and Rb_sv_GW at 900 eV": 6.6}}, {"distance_Å": 1.0, "all_electrons_eV": 43.98, "VASP_eV": {"Be and Rb_pv at 400 eV": 29.92, "Be_sv and Rb_sv at 400 eV": 52.9, "Be_sv_GW and Rb_sv_GW at 900 eV": 44.61}, "error_in_%": {"Be and Rb_pv at 400 eV": -32.0, "Be_sv and Rb_sv at 400 eV": 20.3, "Be_sv_GW and Rb_sv_GW at 900 eV": 1.4}}, {"distance_Å": 1.1, "all_electrons_eV": 30.18, "VASP_eV": {"Be and Rb_pv at 400 eV": 21.93, "Be_sv and Rb_sv at 400 eV": 34.81, "Be_sv_GW and Rb_sv_GW at 900 eV": 29.61}, "error_in_%": {"Be and Rb_pv at 400 eV": -27.3, "Be_sv and Rb_sv at 400 eV": 15.3, "Be_sv_GW and Rb_sv_GW at 900 eV": -1.9}}, {"distance_Å": 1.2, "all_electrons_eV": 20.95, "VASP_eV": {"Be and Rb_pv at 400 eV": 16.4, "Be_sv and Rb_sv at 400 eV": 23.04, "Be_sv_GW and Rb_sv_GW at 900 eV": 20.49}, "error_in_%": {"Be and Rb_pv at 400 eV": -21.7, "Be_sv and Rb_sv at 400 eV": 10.0, "Be_sv_GW and Rb_sv_GW at 900 eV": -2.2}}, {"distance_Å": 1.3, "all_electrons_eV": 14.83, "VASP_eV": {"Be and Rb_pv at 400 eV": 12.54, "Be_sv and Rb_sv at 400 eV": 15.7, "Be_sv_GW and Rb_sv_GW at 900 eV": 14.75}, "error_in_%": {"Be and Rb_pv at 400 eV": -15.5, "Be_sv and Rb_sv at 400 eV": 5.9, "Be_sv_GW and Rb_sv_GW at 900 eV": -0.5}}, {"distance_Å": 1.4, "all_electrons_eV": 10.78, "VASP_eV": {"Be and Rb_pv at 400 eV": 9.791, "Be_sv and Rb_sv at 400 eV": 11.16, "Be_sv_GW and Rb_sv_GW at 900 eV": 10.9}, "error_in_%": {"Be and Rb_pv at 400 eV": -9.2, "Be_sv and Rb_sv at 400 eV": 3.6, "Be_sv_GW and Rb_sv_GW at 900 eV": 1.1}}, {"distance_Å": 1.5, "all_electrons_eV": 8.062, "VASP_eV": {"Be and Rb_pv at 400 eV": 7.78, "Be_sv and Rb_sv at 400 eV": 8.27, "Be_sv_GW and Rb_sv_GW at 900 eV": 8.202}, "error_in_%": {"Be and Rb_pv at 400 eV": -3.5, "Be_sv and Rb_sv at 400 eV": 2.6, "Be_sv_GW and Rb_sv_GW at 900 eV": 1.7}}, {"distance_Å": 1.6, "all_electrons_eV": 6.191, "VASP_eV": {"Be and Rb_pv at 400 eV": 6.244, "Be_sv and Rb_sv at 400 eV": 6.344, "Be_sv_GW and Rb_sv_GW at 900 eV": 6.3}, "error_in_%": {"Be and Rb_pv at 400 eV": 0.9, "Be_sv and Rb_sv at 400 eV": 2.5, "Be_sv_GW and Rb_sv_GW at 900 eV": 1.8}}, {"distance_Å": 1.8, "all_electrons_eV": 3.817, "VASP_eV": {"Be and Rb_pv at 400 eV": 4.018, "Be_sv and Rb_sv at 400 eV": 3.92, "Be_sv_GW and Rb_sv_GW at 900 eV": 3.901}, "error_in_%": {"Be and Rb_pv at 400 eV": 5.3, "Be_sv and Rb_sv at 400 eV": 2.7, "Be_sv_GW and Rb_sv_GW at 900 eV": 2.2}}]}, "run_times": ["a free atom's levels in PySCF, in r²SCAN and then Hartree–Fock, to choose its frozen core, 2 runs (1 atoms): 2 to 5 s each on 16 vCPUs (AMD EPYC).", "all-electron runs of a free atom in PySCF: a search of its configurations in r²SCAN, and then LDA, PBE0, ωB97M-V, Hartree–Fock, MP2 and CCSD(T), 2 runs (1 atoms): 8 to 52 s each on 16 vCPUs (AMD EPYC).", "all-electron runs of the pair at each distance in PySCF: a search of its configurations in r²SCAN, and then LDA, PBE0, ωB97M-V, Hartree–Fock, MP2 and CCSD(T) (2 atoms): 3,528 s on 16 vCPUs (AMD EPYC).", "a search of the pair's configurations, in all-electron Hartree–Fock in PySCF (2 atoms): 491 s on 16 vCPUs (AMD EPYC).", "a wider search of the pair's configurations, in all-electron r²SCAN in PySCF (2 atoms): 338 s on 16 vCPUs (AMD EPYC).", "all-electron r²SCAN single points without spin in PySCF, of the pair and its atoms (2 atoms): 53 s on 16 vCPUs (AMD EPYC)."]}